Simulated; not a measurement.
{"formula": "InAlF4", "space_group": "P4/mmm", "property": "effective masses", "method": {"name": "r²SCAN without spin–orbit coupling or phonons, as the bare bands' conductivity masses, averaged over each edge's carriers at 300 K", "program": "The DFT code and BoltzTraP2 26.3.1", "known_error": "In our tests against HSE06 with spin–orbit coupling, r²SCAN's mean masses were 8% off for the electrons of 12 semiconductors and 13% off for the holes of nine, which were mostly too light."}, "notes": ["A carrier's mass is the harmonic mean over directions.", "The distance to the next band is the least at one k-point, among the states within 0.1 eV of the edge.", "Spin–orbit coupling on its heavy atoms can change the masses markedly.", "The remaining notes are on the crystal's structure and ground state.", "The gap of a halide in r²SCAN is typically 25 to 35% too narrow, by our tests."], "caution": "The crystal's structure or ground state is in some doubt; see the notes after the results.", "structure": {"cell": {"a": 3.636, "c": 6.336}, "sites": [["In", "1a", 0, 0, 0], ["Al", "1d", 0.5, 0.5, 0.5], ["F", "2e", 0, 0.5, 0.5], ["F", "2h", 0.5, 0.5, 0.2197]], "relaxed_in": "r²SCAN", "starting_structure": "a calculated one from the Alexandria database"}, "values": {"electron_mass_mₑ": 0.55, "electron_masses_by_direction_mₑ": {"in the ab plane": 0.4, "along c": 2.4}, "electron_density_of_states_mass_mₑ": 1.3, "effective_density_of_conduction_states_at_300_K_per_cm3": 3.6e+19, "conduction_bottom_at": "X", "distance_to_the_next_conduction_band_eV": 2.3, "hole_mass_mₑ": 2.7, "hole_masses_by_direction_mₑ": {"in the ab plane": 1.9, "along c": 19}, "hole_density_of_states_mass_mₑ": 13, "effective_density_of_valence_states_at_300_K_per_cm3": 1.1e+21, "valence_top_at": "M", "distance_to_the_next_valence_band_eV": 2.47}, "ground_state": {"method": "r²SCAN", "program": "dft", "energy_above_hull_meV_per_atom": 43, "magnetic_order": "none"}, "notes_on_the_results": {"notes": ["The remaining notes are on the crystal's structure and ground state.", "Another structure of this formula, one built by analogy with a form of TlAlF₄, in space group Imma, lies 22 meV per atom below the crystal."]}, "run_times": {"this_property": ["r²SCAN single point with band energies, 6 runs (6 atoms, 100 k-points): from 6 s (bands at 75 k-points) to 8 s (bands at 320 k-points) on 4 vCPUs (AMD EPYC), summing to 43 s.", "BoltzTraP2, band interpolation and Boltzmann transport (6 atoms, 2 bands, 821 irreducible k-points): 44 s on 4 vCPUs (AMD EPYC).", "Together these used 5.8 vCPU-minutes."]}}